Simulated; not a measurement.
{"formula": "YTiSbO6", "space_group": "P312", "property": "lattice thermal conductivity", "of": {"temperature_K": 300}, "method": {"name": "the phonons' Boltzmann equation with three-phonon, four-phonon and isotope scattering, and wave-like tunnelling between branches, on forces from r²SCAN", "program": "The DFT code, phono3py 4.13 and FourPhonon 1.3, with our own scripts for the force constants", "known_error": "In our test of r²SCAN near 300 K on 44 crystals that are bonded in three dimensions, it lay typically 13% above single crystals' measured values and 50% above polycrystals', and one in ten was off by a factor of 2."}, "notes": ["The crystal is taken as perfectly ordered, and any mixing of its elements on one kind of site, as in a solid solution, would usually lower the conductivity, and greatly if their masses differ widely.", "The conductivity is a mean over directions, for the perfect lattice as it is at 0 K, whether or not that survives to this temperature.", "The force constants were fitted to the forces in 158 randomly displaced supercells, with Born charges found by perturbation theory with r²SCAN.", "The strongest bonds set the cubic forces' share, which says little of a loosely held atom.", "The carriers' medians are weighted by the heat that each mode carries, and that of the free path needn't be the product of the other two. These medians follow whichever modes still carry the heat, so more scattering can raise them.", "Branches are counted from the lowest at each wavevector.", "The phonons' mesh has 1,331 wavevectors, and a listed mode's share of the heat is that of all its equivalent wavevectors together. The modes nearest Γ also stand for the longer waves that the mesh misses, so their shares, and those of the lowest frequencies, depend on the mesh.", "Tunnelling between branches is in the conductivity, and is left out of the shares of the heat and of the medians.", "Wavevectors q are in the reciprocal axes of the conventional cell.", "The values leave out spin–orbit coupling.", "The remaining notes are on the crystal's structure and ground state.", "In a wide-gap oxide of Ti, V, Nb, Ta, Mo or W, the gap in r²SCAN is typically 0 to 15% below the measured edge of absorption, by our tests."], "structure": {"cell": {"a": 5.17, "c": 4.86}, "sites": [["Y", "1a", 0, 0, 0], ["Ti", "1d", "1/3", "2/3", 0.5], ["Sb", "1f", "2/3", "1/3", 0.5], ["O", "6l", 0.002, 0.3625, 0.2784]], "relaxed_in": "r²SCAN", "starting_structure": "a calculated one, made by putting other elements into a structure from the Materials Project or the Crystallography Open Database and relaxing it with the learned potential PET-OMat"}, "values": {"conductivity_W_per_m_K": 8.8, "conductivity_by_axis_W_per_m_K": {"a": 9.4, "b": 9.4, "c": 7.4}, "isotopically_pure_conductivity_W_per_m_K": 8.8, "conductivity_in_100_nm_grains_W_per_m_K": 5.5, "conductivity_by_axis_within_one_100_nm_grain_W_per_m_K": {"a": 5.8, "b": 5.8, "c": 4.9}, "frequency_below_which_heat_is_carried_in_100_nm_grains_cm-1": {"50%": 89, "90%": 228}, "percent_of_heat_by_the_lowest_three_branches_in_100_nm_grains": 72, "lattice_thermal_diffusivity_mm2_per_s": 3.6, "isochoric_heat_capacity_MJ_per_m3_K": 2.47, "heat_carriers": {"median_free_path_nm": 41, "median_speed_km_per_s": 3.4, "median_lifetime_ps": 11, "percent_of_heat_capacity_that_carries_half_the_heat": 0.93}, "frequency_below_which_heat_is_carried_cm-1": {"50%": 72, "90%": 183}, "percent_of_heat_by_frequency_cm-1": {"0 to 50": 25, "50 to 100": 46, "100 to 150": 15, "150 to 200": 5, "200 to 250": 4, "250 to 300": 1, "over 300": 4}, "percent_of_heat_by_branch": {"1": 31, "2": 24, "3": 27, "4": 5, "5": 2, "6": 2, "7 to 27": 10}, "modes_that_carry_the_most_heat": [{"branch": 3, "at": "q = (1/11, 0, 0)", "equivalent_wavevectors": 6, "frequency_cm-1": 51, "speed_km_per_s": 7.5, "lifetime_ps": 42, "percent_of_heat": 8.1}, {"branch": 1, "at": "q = (1/11, 0, 1/11)", "equivalent_wavevectors": 12, "frequency_cm-1": 32, "speed_km_per_s": 3.5, "lifetime_ps": 91, "percent_of_heat": 6.8}, {"branch": 3, "at": "q = (0, 0, 1/11)", "equivalent_wavevectors": 2, "frequency_cm-1": 37, "speed_km_per_s": 5.8, "lifetime_ps": 85, "percent_of_heat": 3.3}, {"branch": 3, "at": "q = (1/11, 0, 1/11)", "equivalent_wavevectors": 12, "frequency_cm-1": 64, "speed_km_per_s": 6.9, "lifetime_ps": 12, "percent_of_heat": 3.2}, {"branch": 2, "at": "q = (1/11, 0, 1/11)", "equivalent_wavevectors": 12, "frequency_cm-1": 35, "speed_km_per_s": 4.2, "lifetime_ps": 30, "percent_of_heat": 3.1}, {"branch": 1, "at": "q = (1/11, 0, 0)", "equivalent_wavevectors": 6, "frequency_cm-1": 22, "speed_km_per_s": 3.2, "lifetime_ps": 76, "percent_of_heat": 2.8}, {"branch": 2, "at": "q = (1/11, 0, 0)", "equivalent_wavevectors": 6, "frequency_cm-1": 30, "speed_km_per_s": 4.4, "lifetime_ps": 32, "percent_of_heat": 2.2}, {"branch": 3, "at": "q = (1/11, 1/11, 0)", "equivalent_wavevectors": 6, "frequency_cm-1": 88, "speed_km_per_s": 7.2, "lifetime_ps": 15, "percent_of_heat": 2.0}], "heat_capacity_weighted_anharmonic_linewidth_percent_of_frequency": 1.7, "cubic_forces_at_classical_thermal_displacements_percent_of_harmonic": 15, "four_phonon_percent_of_heat_carrying_phonons_scattering": 3, "tunnelling_percent_of_conductivity": 3}, "ground_state": {"method": "r²SCAN", "program": "dft", "energy_above_hull_meV_per_atom": 20, "magnetic_order": "none"}, "notes_on_the_results": {"notes": ["The conductivity would be 3% higher without four-phonon scattering, and 1% higher in the relaxation-time approximation.", "Our own correction for the longest sound waves, which phono3py's mesh samples poorly, gives 13% of the conductivity.", "The grains' walls are taken to scatter every phonon. The conductivity in grains includes 0.25 W/(m K) of tunnelling, which was calculated again with the walls' scattering added to the modes' widths. The values by axis within one grain include tunnelling.", "By the fitted force constants, the lowest optical mode at Γ is 117 cm⁻¹, moving the atoms mostly along c, with 44% of its kinetic energy on Sb, 41% on Ti and 13% on Y; and the lowest mode of the waves that double the cell, at L, is 56 cm⁻¹, with 54% of its kinetic energy on Y, 21% on Sb, 14% on Ti and 11% on O. A mode can be low because its atoms are heavy, so these shares needn't show which atom is held most loosely.", "A separate calculation of its harmonic spectrum, by frozen waves, found no imaginary mode at its own wavevectors."]}, "run_times": {"this_property": ["Drawing of randomly displaced supercells: 2 s on 4 vCPUs (AMD EPYC).", "r²SCAN single point, 150 runs: from 5 s (27 atoms, 12 k-points) to 63 s (36 atoms, 12 k-points) on 4 vCPUs, summing to 36 min.", "r²SCAN single point, 12 runs (45 atoms, 12 k-points): 6 to 15 s each on 16 vCPUs, summing to 1.8 min.", "r²SCAN DFPT permittivity and Born charges with their ground state (9 atoms, 96 k-points, further k-points of its own for the field's response): 16 s on 4 vCPUs (Intel Xeon Platinum 8488C).", "phono3py and FourPhonon, phonon Boltzmann transport with three-phonon scattering and randomly sampled four-phonon processes, after a fit of force constants to given forces (9 atoms, 1,331 three-phonon q-points): 4.3 min on 16 vCPUs (Intel Xeon).", "Together these used 4.0 vCPU-hours."]}}